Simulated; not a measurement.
{"property": "binding of a point defect to a dislocation", "host": "ZnTe", "host_structure": "zinc-blende", "dislocation": "30° Shockley partial", "burgers_vector": "1/6⟨112⟩, 2.50 Å long", "line": "⟨110⟩", "glide_plane": "{111}", "core": "Te core", "form": "a bonding that the learned potential proposed", "defect": "interstitial Cu", "series": ["Interstitials at the 30° Shockley partial (Te core) in ZnTe, by defect", "Interstitial Cu at the dislocations of ZnTe, by dislocation"], "definition": "The defect's energy in the perfect crystal less that at its best place found at the core, each over the same cell without it, so that a positive value means attraction. The defect is defined by the atoms added and removed, and may take any shape. The main value has the Fermi level at the middle of each method's own gap, and on each side the charge that HSE06 makes stable there, among those found. The cores' own bands keep their filling.", "cell": "A periodic cell of 576 atoms, 17.3 Å long along the line, has two straight dislocations of opposite sign, joined by a ribbon of intrinsic stacking fault. Each lies 21 Å from the nearest other, and the cell was strained to cancel its mean stress, except along the line. The two cores are chemically unlike, and can carry opposite charges, which shifts each one's electrostatic potential. One dislocation takes the defect.", "method": "Plane-wave PAW DFT in our DFT code, at 0 K, with no vibrations or spin–orbit coupling. Every run has a cutoff of 330 eV (the middle of its fade, and below the program's default for many elements), with our DFT code's larger frozen core for Te, and Gaussian smearing of 0.01 eV. r²SCAN relaxed the structures, at its own lattice. The values in HSE06 and a dielectric-dependent r²SCAN hybrid (12.7% exact exchange, which is 1/ε∞ in r²SCAN) are single points on those. Each supercell's energy follows our DFT code's search for lower electronic states, magnetic ones included. The reference is a perfect supercell of 576 atoms with the same length along the line. Forces are under 0.02 eV/Å, at the k-point (¼, ¼, ¼). Charged cells have Kumagai and Oba's correction, with r²SCAN's static permittivity (a mean of 10.5), and the two cells are aligned by the potential at the atoms farthest from the cores. A charge counts only where our own test finds its carriers bound to the defect, and not spread through the cell or along a core. A carrier that only a hybrid's own relaxation would trap is missed.", "search": "At the core the learned potential PET-MAD made 96 relaxations, from unlike hollows and other places and from random leaps. At each charge of the main search another learned potential relaxed 76 starts. In 152 more in all, the interstitial had changed places with a near atom. DFT relaxed 22 structures: the lowest of those, and at other charges its own lowest. The perfect crystal was searched likewise, with 15 in DFT.", "known_errors": "This kind of calculation missed its small check against measurements. In Si, r²SCAN binds neutral O 44% and neutral B 90% more strongly than measured, and neutral Au 53% more weakly, though measurements average over sites. A weaker check of sites, mostly against images of nitride alloys, passed with 9 of 10: in eight cases in GaN, AlN and diamond (four from one experiment) r²SCAN puts the solute on the observed side of the core, as its size alone would, and in GaN it picks the dislocation that gathers more Al, but not the one that gathers more Mg. Binding energies in other hosts, and the charge levels, are unchecked. In 15 repeats, a cell with 1.8 times the atoms changed r²SCAN's binding by 0.025 eV (3%) on average, and by up to 0.08 eV (20%) for a charged dopant in GaAs. In 5, a longer line changed it by 0.016 eV (1%) on average. In 29 random cases, two searches from different seeds, one twice as wide and neither with exchanges of atoms, gave main values within 0.05 eV in 25. For a vacancy and an interstitial in SiC they differed by 0.6 and 0.7 eV (19 and 66%). In 6 cases the energy at some charge differed by over 0.1 eV, so the other charges and the levels are less sure. On 67 bindings in 14 semiconductors, r²SCAN in VASP differed by 0.024 eV (2%) on average, and at most by 0.18 eV (43%), for Cu in InP. That leaves out five in which VASP ended in another spin state, and those in which it gave no value. In 58 tests of r²SCAN, PBEsol and RPBE on small cells, these settings gave forces within 0.5% of those at 600 eV with the default cores.", "doubts": ["A charged defect's binding here includes the electrostatic potential of a charged line, which depends on the distance to the other core, and in a real crystal on its screening.", "Some of these results are doubtful; see the notes after them."], "charge": {"at_the_core": 1, "in_the_perfect_crystal": 1}, "binding_energy_eV": {"r²SCAN": 1.25, "HSE06": 1.31, "dielectric-dependent r²SCAN hybrid": 1.31}, "agreement": "All find attraction. They span 0.06 eV, or 5% of their mean size.", "by_charge": {"+3": {"r²SCAN at the core": "2 Te + 1 Zn at 2.47–2.53 Å, 0.0 μB, but not stable while the clean core is neutral, so the core itself may hold these carriers", "r²SCAN in the perfect crystal": "leaves holes in a band"}, "+2": {"r²SCAN at the core": "2 Te + 1 Zn at 2.46–2.57 Å, 1.0 μB, but not stable while the clean core is neutral, so the core itself may hold these carriers", "r²SCAN in the perfect crystal": "not calculated"}, "+1": {"r²SCAN at the core": "2 Te + 1 Zn at 2.43–2.57 Å, 0.0 μB", "r²SCAN in the perfect crystal": "3 Te + 3 Zn at 2.59–2.63 Å, 0.0 μB", "binding_eV": {"r²SCAN": 1.25, "HSE06": 1.31}}, "0": {"r²SCAN at the core": "changes the other dislocation's bonds, probably by passing carriers to it", "r²SCAN in the perfect crystal": "1 Zn + 4 Te at 2.43–2.67 Å, 1.0 μB"}, "−1": {"r²SCAN at the core": "not calculated", "r²SCAN in the perfect crystal": "1 Zn + 4 Te at 2.50–2.66 Å, 0.0 μB"}}, "charge_levels": {"about": "Transitions between the charges that count, in eV above the perfect crystal's valence edge, so with no shallow, hydrogen-like ones. HSE06 has only the charges that r²SCAN makes stable, or nearly so, in or near its gap, at the core or in the crystal. The core's are given only within the window in which the clean core stays neutral, as judged by the clean array's bands and by opening or forming a bond to trap two carriers, with like trials of one. Here it's narrowed by a deeper trap, which separate runs found by relaxing a guest's charged form without the guest.", "r²SCAN": {"crystal's_gap": 1.8, "in_the_perfect_crystal": {"+1/−1": 1.57}, "window": [0.48, 1.64], "at_the_core": "none found", "binding_eV_with_the_Fermi_level_at_the_window's_ends": [1.25, 1.12]}, "HSE06": {"crystal's_gap": 2.24, "in_the_perfect_crystal": {"+1/−1": 1.93}, "window": [0.8, 2.08], "at_the_core": "none found", "binding_eV_with_the_Fermi_level_at_the_window's_ends": [1.31, 1.01]}}, "by_place": {"about": "r²SCAN's binding at each unlike place that it relaxed, with the charge +1 there and in the perfect crystal.", "columns": ["x from the core's middle (Å)", "y", "the clean site's volume (% over the crystal's)", "nearest atoms", "binding (eV)"], "rows": [[-2.4, -0.6, 0.5, "2 Te + 1 Zn at 2.43–2.57 Å", 1.25], [-1.8, -0.6, 0.6, "2 Te + 1 Zn at 2.44–2.59 Å", 1.23], [0.3, 0.5, 3.9, "1 Zn + 4 Te at 2.42–2.74 Å", 1.21], [-1.2, -0.5, 2.2, "1 Zn + 3 Te at 2.41–2.76 Å", 1.11]]}, "structures_in_r²SCAN": {"about": "Of the main states. Atoms are given in Å from the guest, with z along the line, and at the core y normal to {111}. The crystal's nearest neighbours are 2.65 Å apart. An interstitial's clean site is the six nearest atoms of the clean cell. A Löwdin charge depends on its basis, and suits only a comparison of the two places.", "clean_core": {"period_ang": 8.65, "in_8.65_ang_of_line": {"rings_of_3_4_5_or_7_atoms": {"4": 1}, "atoms_without_their_four_usual_neighbours": {"Te bonded to 3 Zn": 2}}, "shortest_and_longest_bonds_ang": {"Zn–Te": [2.56, 2.75]}, "least_and_greatest_bond_angle_deg": [84, 134]}, "at_the_core": {"ang_from_the_core's_middle": 2.5, "side": "the extra half-plane's (compressed)", "clean_site's_Voronoi_volume_percent_over_the_crystal's": 0.5, "electron's_potential_energy_at_the_clean_site_over_the_far_atoms'_eV": 0.56, "nearest_atoms": "2 Te + 1 Zn at 2.43–2.57 Å", "host_atoms_that_moved_over_0.3_bonds": 5, "Lowdin_charge_e": 0.4, "moment_added_to_the_cell_muB": 0.0, "charge_correction_eV": 0.06, "atoms": ["Cu 0.00 0.00 0.00", "Te 0.27 0.06 -2.42", "Te 0.30 0.03 2.42", "Zn -1.97 1.10 -1.24", "Zn 0.34 -2.49 -1.73", "Te -3.26 0.21 0.92", "Zn 2.67 1.07 -2.18", "Zn 2.68 1.08 2.20", "Zn 0.35 -2.58 2.66", "Te 1.57 -3.38 0.43", "Te 3.90 0.20 0.01", "Zn -2.00 1.08 3.18", "Te -1.58 3.71 -0.81", "Zn -3.34 -2.44 0.76", "Te -2.14 -3.36 -1.44", "Zn 0.99 4.51 -0.52", "Te 2.33 3.69 1.72", "Zn 4.02 -2.45 0.20", "Te -3.29 0.22 -3.41"]}, "in_the_perfect_crystal": {"nearest_atoms": "3 Te + 3 Zn at 2.59–2.63 Å", "host_atoms_that_moved_over_0.3_bonds": 0, "Lowdin_charge_e": 0.51, "moment_added_to_the_cell_muB": 0.0, "charge_correction_eV": 0.06, "atoms": ["Cu 0.00 0.00 0.00", "Te 1.97 1.33 -1.04", "Te -0.60 -2.30 -1.04", "Te -1.88 1.33 1.18", "Zn 1.98 -1.40 -1.02", "Zn 0.70 2.23 1.21", "Zn -1.87 -1.40 1.21", "Te -1.83 1.29 -3.16", "Zn 0.65 2.20 -3.21", "Zn -1.86 -1.35 -3.21", "Zn -3.11 2.20 -1.04", "Te 1.93 1.29 3.34", "Te -0.57 -2.25 3.34", "Te 3.18 -2.25 1.17", "Zn 1.93 -1.36 3.34"]}}, "notes_on_the_results": {"doubts": ["Atoms over two bonds from the defect moved by up to 1.5 Å, so the core has shifted or been rebuilt, and the value holds for one defect in each 17 Å of line."]}, "run_times": ["r²SCAN relaxation of the host alone in the dipole's cell, with a search for lower electronic states, in our DFT code (576 atoms): 57 s on one H100.", "a search of a defect's sites and shapes, with the learned potential PET-MAD, 2 runs (576 atoms): 294 to 484 s each on 16 vCPUs (AMD EPYC).", "r²SCAN relaxation of the defect in the dipole's cell, with a search for lower electronic states, in our DFT code, 22 runs (577 atoms): 73 to 175 s each on one H100.", "relaxations with a learned potential, and not DFT, 15 runs (577 atoms): 5 to 18 s each on one shared H100.", "r²SCAN relaxation of the host after the guest has left, in the dipole's cell, with a search for lower electronic states, in our DFT code, 6 runs (576 atoms): 61 to 85 s each on one H100.", "HSE06 single point of the defect in the dipole's cell, with a search for lower electronic states, in our DFT code, 3 runs (577 atoms): 156 to 167 s each on one H100.", "HSE06 single point of the host alone in the dipole's cell, with a search for lower electronic states, in our DFT code (576 atoms): 124 s on one H100.", "r²SCAN relaxation of carriers that the clean core traps, in the dipole's cell, with a search for lower electronic states, in our DFT code, 7 runs (576 atoms): 152 to 400 s each on one H100.", "HSE06 single point of carriers that the clean core traps, in the dipole's cell, with a search for lower electronic states, in our DFT code, 2 runs (576 atoms): 153 to 161 s each on one H100.", "dielectric-dependent r²SCAN hybrid single point of the defect in the dipole's cell, with a search for lower electronic states, in our DFT code (577 atoms): 199 s on one H100.", "dielectric-dependent r²SCAN hybrid single point of the host alone in the dipole's cell, with a search for lower electronic states, in our DFT code (576 atoms): 190 s on one H100.", "r²SCAN relaxation of the host alone in the perfect supercell, with a search for lower electronic states, in our DFT code (576 atoms): 49 s on one H100.", "r²SCAN relaxation of the defect in the perfect supercell, with a search for lower electronic states, in our DFT code, 15 runs (577 atoms): 69 to 199 s each on one H100.", "HSE06 single point of the defect in the perfect supercell, with a search for lower electronic states, in our DFT code, 3 runs (577 atoms): 154 to 155 s each on one H100.", "HSE06 single point of the host alone in the perfect supercell, with a search for lower electronic states, in our DFT code (576 atoms): 127 s on one H100.", "dielectric-dependent r²SCAN hybrid single point of the defect in the perfect supercell, with a search for lower electronic states, in our DFT code (577 atoms): 204 s on one H100.", "dielectric-dependent r²SCAN hybrid single point of the host alone in the perfect supercell, with a search for lower electronic states, in our DFT code (576 atoms): 191 s on one H100."]}